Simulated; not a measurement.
{"material": "amorphous SiO₂/largely crystalline HfO₂ with an oxide layer of 75% Ra and 25% Ta", "family": "dipole layers between amorphous silica and largely crystalline hafnia", "design": {"dopant": "Ra", "codopant": "Ta", "share": 25}, "added_cations_1e14_per_cm2": {"Ra": 5.44, "Ta": 1.81}, "method": "Learned potentials made this structure. NEP89 quenched the two films, and PET-MAD relaxed them, and then, with every mass set to 25 u, melted the middle of the stack at 5000 K, held it at 3200 K for 4.5 ps, cooled it to 1400 K in 9 ps and then to 100 K, and relaxed it. r²SCAN at 500 eV (PAW, Γ point, dipole correction) then relaxed it for up to 12 steps, towards 0.12 eV/Å. Atoms tagged 0 stayed where the potentials put them, and those tagged 2 moved as one body. The undoped stacks' and crystalline oxides' values were calculated beforehand in the DFT code, with the same PAW files. A threshold shift is the vacuum step of a blank, which is the same stack with a layer of HfO₂, less this stack's.", "check_against_measurements": "This method missed its check: for six elements, differences between mean shifts were 0.32 V off, where 0.25 was allowed and predicting no change gives 0.44. That supports a large change's direction, and not its size. The other quantities are unchecked. No measured shift was compared for Ra.", "limits": "There is no silicon channel, gate metal or fixed charge, and the layer was put at the interface by hand. The potentials have no explicit long-range electrostatics. PET-MAD's energies favour large dipoles more than r²SCAN's do, so it probably exaggerates differences between layers. The slab's free faces can set its gap. The melt's height is fixed by an assumed volume for each oxide, which the added thickness mostly repeats.", "note": "This is one small glass. Its step scatters from glass to glass by 0.6 to 1.2 V, depending on the layer, so only the mean of many is a prediction. A state's shares are as the DFT code divides it among the atoms, and another division would give other shares.", "zero_of_the_shifts": "The blank only adds HfO₂ to HfO₂, which should shift nothing, yet its vacuum step lies 0.26 ± 0.05 V from that of the stack with no layer, for an unknown cause. So the zero of these shifts is unsure by about that much, and those from the blank were mostly more negative than the measured ones.", "threshold_shift_of_all_cells_V": {"mean": -0.951, "standard_error": 0.089, "cells": 128, "mean_from_the_stack_with_no_layer": -0.686}, "r2SCAN": {"vacuum_step_hafnia_less_silica_eV": -0.229, "slab_gap_eV": 2.808, "highest_filled_state_shares": {"Si": 0.0, "O": 0.93, "Hf": 0.05, "Ra": 0.02, "Ta": 0.0}, "lowest_empty_state_shares": {"Si": 0.0, "O": 0.42, "Hf": 0.58, "Ra": 0.0, "Ta": 0.0}, "threshold_shift_V": -0.931, "largest_force_left_eV_per_angstrom": 0.178, "dopants": {"Ra": {"effective_coordination_number": 6.53, "oxygen_bond_angstrom": 2.8, "share_of_its_oxygens_on_Si": 0.28, "share_of_its_oxygens_on_Hf": 0.72}, "Ta": {"effective_coordination_number": 4.73, "oxygen_bond_angstrom": 1.935, "share_of_its_oxygens_on_Si": 0.0, "share_of_its_oxygens_on_Hf": 0.78}}, "Si_O_Si_bridges": 46, "oxygens_on_one_Si": 4, "O_O_bonds": 0}, "structure_from_the_learned_potentials": {"cell_angstrom": [10.5, 10.5, 30.0], "elements": "Si Si O O Si O Si O Si Si O O O O O O Si O O Si O O Si O O O O O Si O O O O Si O O Si Si O O Si O Si Si O O Si Si O O O O O O Si O O O O O O O Si O O Si O Si Si O O Si O O O O O O Hf O Hf O O O Hf O O O O O O O Hf O O Hf O O O Hf O Hf Hf Hf Hf O Hf O Hf Hf O Hf O O O O O Hf O O Hf Hf O O Hf Hf O O O O O O O O O Hf Hf O O O Hf O Hf Hf Ra O Ra O O Ta O Ra Ra O Ra O O O Ra O Ta O O", "tags": "0101000011100001110111100100111111100110000111000101011000111001111011102221111221112111112212221111212212212112212121122121211112111222112111121111111111111111111", "positions_angstrom": [[4.026, 0.804, 5.976], [8.106, 3.771, 11.701], [7.85, 9.579, 5.13], [7.728, 6.711, 9.728], [6.425, 9.243, 5.888], [7.815, 1.216, 8.344], [9.622, 6.257, 5.805], [5.628, 2.714, 8.623], [4.795, 7.953, 10.639], [2.824, 2.558, 10.367], [1.337, 5.533, 11.493], [0.784, 2.546, 5.285], [5.471, 4.987, 5.336], [0.204, 5.222, 5.105], [9.85, 6.064, 7.424], [5.329, 7.678, 9.132], [6.854, 2.012, 9.442], [1.883, 10.049, 9.507], [6.724, 6.075, 7.397], [6.37, 6.457, 8.876], [10.371, 4.444, 9.57], [3.647, 3.895, 10.057], [0.472, 4.225, 11.053], [9.876, 7.841, 5.458], [8.093, 5.905, 5.296], [4.595, 9.507, 10.923], [2.8, 4.302, 5.224], [1.184, 4.244, 7.298], [7.504, 6.811, 11.318], [6.149, 1.058, 10.54], [1.615, 6.251, 8.963], [2.267, 2.051, 8.968], [7.546, 2.704, 12.785], [4.76, 4.049, 8.888], [5.692, 5.166, 9.557], [3.598, 0.368, 7.51], [8.024, 10.09, 8.254], [1.904, 6.706, 10.487], [5.982, 7.364, 11.649], [4.524, 2.376, 5.82], [1.084, 0.961, 5.588], [5.212, 10.276, 5.504], [9.383, 9.387, 5.7], [8.724, 9.543, 11.229], [9.714, 3.868, 11.972], [3.664, 1.498, 11.225], [1.238, 4.073, 5.686], [2.177, 0.593, 8.298], [4.113, 4.438, 7.477], [5.226, 0.445, 13.092], [6.049, 7.687, 5.489], [3.436, 7.08, 10.862], [2.629, 0.649, 5.108], [8.064, 9.503, 9.76], [8.203, 1.294, 13.341], [6.734, 9.429, 7.49], [9.28, 9.691, 7.305], [1.032, 0.646, 7.176], [7.728, 3.161, 10.24], [1.503, 2.976, 11.234], [0.992, 7.975, 10.836], [10.432, 10.447, 5.007], [4.257, 4.004, 5.92], [7.994, 0.029, 12.288], [7.632, 5.327, 11.973], [1.241, 9.588, 10.944], [10.203, 10.126, 11.046], [0.467, 5.274, 8.318], [4.964, 0.494, 11.542], [8.511, 8.001, 11.864], [9.741, 1.458, 13.752], [6.55, 6.152, 5.803], [5.501, 9.802, 24.181], [7.967, 8.383, 22.839], [2.951, 9.926, 24.294], [9.053, 9.154, 15.366], [3.185, 6.582, 20.471], [0.313, 1.195, 22.316], [9.423, 8.392, 17.132], [10.474, 9.954, 24.337], [9.803, 1.38, 23.985], [6.692, 1.49, 18.425], [7.825, 9.82, 20.667], [3.727, 7.425, 15.452], [9.57, 4.717, 23.852], [2.391, 3.003, 20.634], [8.065, 3.243, 20.489], [8.783, 10.452, 17.582], [5.976, 9.734, 16.908], [6.161, 6.988, 16.727], [3.062, 6.584, 24.222], [7.991, 4.531, 22.668], [3.613, 1.274, 20.335], [0.566, 3.042, 24.131], [8.436, 6.409, 24.312], [6.722, 9.988, 22.611], [0.813, 1.558, 17.629], [0.876, 4.338, 16.796], [5.299, 5.112, 22.135], [1.941, 10.248, 17.245], [5.531, 1.327, 22.376], [3.888, 8.541, 20.311], [4.206, 8.266, 23.733], [1.896, 3.038, 22.605], [6.699, 9.965, 18.796], [2.719, 8.293, 22.319], [1.607, 9.989, 22.688], [0.906, 8.477, 16.796], [4.258, 1.08, 23.985], [9.441, 0.844, 15.886], [0.038, 8.624, 22.213], [9.628, 8.058, 23.889], [0.376, 6.469, 24.194], [5.298, 8.413, 21.984], [2.796, 4.831, 22.378], [4.941, 2.839, 20.288], [5.784, 1.77, 24.993], [3.914, 4.648, 20.404], [0.827, 0.208, 15.544], [8.653, 2.989, 24.694], [6.932, 6.358, 22.795], [9.265, 4.944, 20.605], [8.042, 0.899, 23.264], [7.902, 8.266, 18.61], [4.325, 4.967, 23.887], [6.865, 6.47, 18.451], [10.374, 8.842, 19.132], [3.468, 10.068, 16.084], [7.748, 6.503, 20.912], [3.482, 3.044, 24.056], [5.026, 10.328, 19.989], [2.991, 2.759, 15.926], [5.601, 5.151, 19.382], [5.554, 6.796, 24.169], [2.736, 1.175, 22.464], [1.689, 6.493, 22.624], [6.601, 3.269, 19.255], [2.416, 10.061, 20.651], [6.014, 4.322, 24.673], [0.122, 4.361, 22.141], [4.519, 8.314, 16.964], [9.106, 6.184, 18.935], [9.151, 8.09, 20.421], [6.843, 2.836, 23.754], [1.846, 1.655, 13.693], [3.046, 8.712, 18.379], [6.69, 8.604, 14.365], [9.371, 6.27, 16.432], [3.152, 1.375, 18.391], [9.426, 4.524, 17.267], [3.111, 4.315, 18.494], [5.4, 1.652, 15.971], [1.474, 6.51, 18.461], [1.978, 9.912, 12.306], [9.855, 1.249, 19.797], [0.124, 6.534, 21.039], [7.568, 0.868, 14.768], [7.484, 4.462, 17.797], [1.6, 8.008, 14.271], [5.426, 7.971, 19.034], [2.114, 3.024, 17.484], [9.122, 2.882, 16.37], [10.144, 3.94, 19.025]]}, "structure_after_r2SCAN": {"cell_angstrom": [10.5, 10.5, 30.0], "elements": "Si Si O O Si O Si O Si Si O O O O O O Si O O Si O O Si O O O O O Si O O O O Si O O Si Si O O Si O Si Si O O Si Si O O O O O O Si O O O O O O O Si O O Si O Si Si O O Si O O O O O O Hf O Hf O O O Hf O O O O O O O Hf O O Hf O O O Hf O Hf Hf Hf Hf O Hf O Hf Hf O Hf O O O O O Hf O O Hf Hf O O Hf Hf O O O O O O O O O Hf Hf O O O Hf O Hf Hf Ra O Ra O O Ta O Ra Ra O Ra O O O Ra O Ta O O", "tags": "0101000011100001110111100100111111100110000111000101011000111001111011102221111221112111112212221111212212212112212121122121211112111222112111121111111111111111111", "positions_angstrom": [[4.026, 0.804, 5.976], [8.097, 3.796, 11.712], [7.85, 9.579, 5.13], [7.713, 6.716, 9.738], [6.425, 9.243, 5.888], [7.815, 1.216, 8.344], [9.622, 6.257, 5.805], [5.628, 2.714, 8.623], [4.783, 7.97, 10.609], [2.784, 2.557, 10.353], [1.356, 5.528, 11.468], [0.784, 2.546, 5.285], [5.471, 4.987, 5.336], [0.204, 5.222, 5.105], [9.85, 6.064, 7.424], [5.324, 7.675, 9.103], [6.86, 2.023, 9.453], [1.872, 10.046, 9.487], [6.724, 6.075, 7.397], [6.366, 6.456, 8.882], [10.388, 4.429, 9.561], [3.626, 3.886, 10.047], [0.473, 4.224, 11.06], [9.876, 7.841, 5.458], [8.093, 5.905, 5.296], [4.606, 9.526, 10.86], [2.8, 4.302, 5.224], [1.184, 4.244, 7.298], [7.477, 6.836, 11.333], [6.145, 1.073, 10.542], [1.638, 6.23, 8.93], [2.24, 2.064, 8.938], [7.553, 2.721, 12.783], [4.752, 4.041, 8.896], [5.676, 5.168, 9.55], [3.598, 0.368, 7.51], [8.024, 10.09, 8.254], [1.893, 6.706, 10.462], [5.952, 7.388, 11.638], [4.524, 2.376, 5.82], [1.084, 0.961, 5.588], [5.212, 10.276, 5.504], [9.383, 9.387, 5.7], [8.708, 9.565, 11.243], [9.7, 3.934, 11.967], [3.636, 1.48, 11.158], [1.238, 4.073, 5.686], [2.177, 0.593, 8.298], [4.113, 4.438, 7.477], [5.124, 0.468, 13.07], [6.049, 7.687, 5.489], [3.416, 7.112, 10.813], [2.629, 0.649, 5.108], [8.055, 9.51, 9.758], [8.232, 1.327, 13.36], [6.734, 9.429, 7.49], [9.28, 9.691, 7.305], [1.032, 0.646, 7.176], [7.73, 3.181, 10.236], [1.484, 2.958, 11.248], [0.92, 7.943, 10.723], [10.432, 10.447, 5.007], [4.257, 4.004, 5.92], [7.996, 0.068, 12.287], [7.591, 5.346, 11.971], [1.22, 9.536, 10.919], [10.197, 10.113, 11.032], [0.467, 5.274, 8.318], [4.935, 0.5, 11.509], [8.478, 8.025, 11.876], [9.766, 1.496, 13.762], [6.55, 6.152, 5.803], [5.195, 9.736, 24.281], [7.661, 8.317, 22.939], [2.645, 9.86, 24.394], [8.989, 9.066, 15.346], [2.906, 6.518, 20.537], [-0.012, 1.136, 22.404], [9.183, 8.487, 17.222], [10.168, 9.887, 24.437], [9.497, 1.313, 24.084], [6.502, 1.42, 18.571], [7.518, 9.755, 20.77], [3.064, 7.121, 16.058], [9.264, 4.65, 23.952], [2.118, 2.93, 20.75], [7.818, 3.194, 20.58], [8.694, 10.474, 17.506], [5.792, 9.684, 17.022], [5.929, 6.932, 16.77], [2.756, 6.517, 24.322], [7.685, 4.465, 22.768], [3.309, 1.222, 20.445], [0.26, 2.976, 24.231], [8.13, 6.343, 24.412], [6.416, 9.921, 22.711], [0.541, 1.531, 17.49], [0.662, 4.262, 16.84], [5.0, 5.025, 22.243], [1.811, 10.246, 17.239], [5.225, 1.261, 22.476], [3.574, 8.474, 20.401], [3.9, 8.199, 23.833], [1.59, 2.972, 22.705], [6.375, 9.905, 18.935], [2.413, 8.226, 22.418], [1.301, 9.923, 22.788], [0.643, 8.602, 16.96], [3.952, 1.013, 24.085], [9.467, 0.903, 15.887], [-0.245, 8.517, 22.338], [9.322, 7.992, 23.989], [0.07, 6.403, 24.293], [4.986, 8.345, 22.088], [2.49, 4.764, 22.478], [4.666, 2.766, 20.356], [5.478, 1.703, 25.093], [3.639, 4.59, 20.476], [0.804, 0.16, 15.463], [8.347, 2.923, 24.793], [6.626, 6.291, 22.895], [9.025, 4.9, 20.664], [7.736, 0.833, 23.364], [7.622, 8.251, 18.664], [4.019, 4.9, 23.987], [6.609, 6.419, 18.51], [10.067, 8.85, 19.272], [3.341, 9.91, 16.078], [7.458, 6.431, 21.026], [3.176, 2.977, 24.156], [4.733, 10.269, 20.118], [2.892, 2.687, 16.017], [5.334, 5.089, 19.459], [5.248, 6.729, 24.269], [2.43, 1.108, 22.564], [1.383, 6.427, 22.724], [6.357, 3.216, 19.364], [2.124, 10.004, 20.781], [5.708, 4.256, 24.773], [-0.164, 4.323, 22.254], [4.255, 8.211, 17.074], [8.803, 6.181, 19.05], [8.878, 8.014, 20.494], [6.537, 2.77, 23.854], [2.051, 1.488, 13.69], [2.829, 8.789, 18.49], [6.608, 8.792, 14.417], [9.214, 6.232, 16.548], [2.798, 1.31, 18.504], [9.197, 4.486, 17.318], [2.833, 4.227, 18.602], [5.373, 1.604, 16.045], [1.277, 6.49, 18.384], [1.994, 9.777, 12.264], [9.578, 1.17, 19.793], [-0.148, 6.473, 21.123], [7.554, 0.883, 14.755], [7.259, 4.399, 17.906], [1.171, 8.016, 14.451], [5.135, 7.894, 19.107], [1.901, 2.982, 17.499], [8.901, 2.911, 16.329], [9.899, 3.924, 19.081]]}, "run_times": ["melt and quench of 2 cells with the learned potential PET-MAD, 64 runs (163 atoms): 2,093 to 5,482 s each on 4 vCPUs (AMD EPYC, Intel Xeon).", "r²SCAN relaxation, 128 runs (163 atoms): 359 to 2,235 s each on 16 vCPUs (AMD EPYC, Intel Xeon).", "HSE06 single point, 4 runs (163 atoms): 521 to 1,198 s each on 16 vCPUs (AMD EPYC, Intel Xeon)."]}